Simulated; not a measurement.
{"formula": "TiTa2O6", "space_group": "P-1", "property": "surface energy and work function", "of": {"face": "(0 0 1)", "termination": "O, with O at 0.25 Å and TiTa at 0.65 Å beneath it as cut"}, "method": {"name": "r²SCAN on a slab", "program": "dft"}, "notes": ["The cut breaks 10.2 Ti–O (1.93 to 1.94 Å) and 5.1 Ta–O (2.17 Å) bonds per nm², for the two new faces together.", "The slab is bare and stoichiometric. A learned potential (PET-OMat) chose its cut and starting positions, from which r²SCAN relaxed it.", "The values leave out spin–orbit coupling.", "The remaining notes are on the crystal's structure and ground state.", "Without a U, r²SCAN can turn an insulating oxide or halide with moments into a metal.", "r²SCAN can give a metal moments that are too large, or that the real one lacks, and can choose the wrong order."], "caution": "Some of these results are doubtful; see the notes after them.", "structure": {"cell": {"a": 5.638, "b": 7.327, "c": 11.165, "alpha": 99.38, "beta": 103.59, "gamma": 109.03}, "sites": [["Ti", "2i", 0.234, 0.1437, 0.0838], ["Ti", "2i", 0.2631, 0.8454, 0.4266], ["Ta", "2i", 0.2336, 0.3258, 0.4125], ["Ta", "2i", 0.2516, 0.4967, 0.7582], ["Ta", "2i", 0.2731, 0.6867, 0.0914], ["Ta", "2i", 0.2827, 0.0175, 0.7607], ["O", "2i", 0.0779, 0.8456, 0.0259], ["O", "2i", 0.086, 0.531, 0.3677], ["O", "2i", 0.0968, 0.8334, 0.5659], ["O", "2i", 0.1032, 0.1656, 0.2353], ["O", "2i", 0.1072, 0.4984, 0.8972], ["O", "2i", 0.1111, 0.2011, 0.6983], ["O", "2i", 0.3792, 0.8305, 0.2767], ["O", "2i", 0.3897, 0.7906, 0.7895], ["O", "2i", 0.3958, 0.4679, 0.1374], ["O", "2i", 0.3977, 0.1394, 0.4657], ["O", "2i", 0.3999, 0.1672, 0.9506], ["O", "2i", 0.4071, 0.4978, 0.597]], "relaxed_in": "r²SCAN", "starting_structure": "a calculated one from the Materials Project", "slab": {"atoms": 72, "thickness_A": 10.5, "surface_cell": {"a": 5.64, "b": 13.88, "gamma": 86.4}}}, "values": {"surface_energy_J_per_m2": null, "work_function_eV": null}, "ground_state": {"method": "r²SCAN", "program": "dft", "energy_above_hull_meV_per_atom": 26, "magnetic_order": "antiferromagnetic"}, "notes_on_the_results": {"notes": ["The slab, or the cell that it's set against, may not have kept the crystal's state of spins and orbitals. So its figures are unreliable, and none is given as a value.", "In r²SCAN+U (U = 1.4 eV on Ti) the crystal has a gap of 0.16 eV. Here it's relaxed and cut without the U, which our slabs keep only for closed shells, or for magnets with a clear gap. The slab's d or f electrons may still have settled in other orbitals than the crystal's, which isn't checked directly.", "The remaining notes are on the crystal's structure and ground state.", "The crystal's relaxation began in space group C2/m with 18 atoms in the primitive cell, and didn't keep that symmetry.", "Against the structure on which the magnetic orders were first compared, the lowest one's relaxation shifts atoms by up to 0.18 Å."], "on_the_method": {"known_error": "None applies, since it gives no value."}}, "run_times": {"this_property": ["The learned potential PET-OMat, first guess at the structure, which DFT may not use (72 atoms): 15 s on 4 vCPUs (Intel Xeon).", "The learned potential PET-OMat, screening and relaxations of candidate slabs, 6 runs: from 11 s (at most 96 atoms) to 6.3 min (at most 170 atoms, 1 face) on 16 vCPUs, summing to 20 min.", "r²SCAN relaxation in a fixed cell, 3 runs (spin-polarised, cell with vacuum): from 6.1 min (72 atoms, 21 k-points, 11 steps) to 41 min (144 atoms, 12 k-points, 20 steps) on 16 vCPUs (AMD EPYC), summing to 57 min.", "r²SCAN single point, 6 runs (spin-polarised): from 3.6 min (72 atoms, 40 k-points, cell with vacuum) to 22 min (144 atoms, 20 k-points, cell with vacuum) on 16 vCPUs (AMD EPYC), summing to 71 min.", "Together these used 39 vCPU-hours.", "These runs were for 3 cuts of its faces together."]}}